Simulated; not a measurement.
{"formula": "SiP2Se6", "space_group": "R3", "property": "Bader charges", "method": {"name": "r²SCAN+rVV10, with Bader's analysis of the density", "program": "our DFT code", "known_error": "In our tests on over 100 crystals, our DFT code's and VASP's mean charges of an element differed by 0.01 e in the median, and by about 0.3 e at most, in perchlorates, where our DFT code's match a calculation with all the electrons."}, "notes": ["A Bader charge is not an oxidation state: in a salt it's usually smaller, and in an alloy it also counts how the atoms share the space.", "Our own script averages the atoms' charges, and gives any maximum of the density on a bond between two like atoms of a non-metal or metalloid to those atoms.", "The remaining notes are on the crystal's structure and ground state.", "The gap in r²SCAN+rVV10 is typically 20 to 30% too narrow, by our tests."], "structure": {"cell": {"a": 6.192, "c": 19.781}, "sites": [["Si", "3a", 0, 0, 0], ["P", "3a", 0, 0, 0.2768], ["P", "3a", 0, 0, 0.3874], ["Se", "9b", 0.0062, 0.3055, 0.0821], ["Se", "9b", 0.0055, 0.703, 0.9169]], "relaxed_in": "r²SCAN+rVV10", "starting_structure": "a calculated one from the Alexandria database"}, "values": {"mean_charges_e": {"Si": 1.7, "P": 0.36, "Se": -0.4}, "mean_basin_volumes_Å3": {"Si": 9.4, "P": 15.3, "Se": 29.8}}, "ground_state": {"method": "r²SCAN+rVV10", "program": "our DFT code", "energy_above_hull_meV_per_atom": 12, "magnetic_order": "none"}, "run_times": {"this_property": ["Our DFT code, r²SCAN+rVV10 single point with Bader charges (9 atoms, 196 k-points): 37 s on 4 vCPUs (AMD EPYC)."]}}